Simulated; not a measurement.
{"formula": "K3GdF6", "space_group": "P2_1/c", "property": "the electronic and static permittivities, Born charges and optical vibrations at Γ", "method": {"name": "the dielectric response, starting from the crystal as relaxed in RPBE", "program": "our DFT code", "run_in": "RPBE", "as_run": ["Our DFT code calculated the response to a field and the vibrations at Γ by perturbation theory in RPBE, for the relaxed crystal, in its magnetic order."], "by_quantity": ["birefringence: RPBE, of the electrons alone, at long wavelengths; in size", "refractive index: RPBE, of the electrons alone, at long wavelengths"], "in_general": "Perturbation theory gives the electronic permittivity and, except in most magnets, the Born charges. Where it can't take the ground state's functional, another stands in. Harmonic vibrations give the ions' part. Against measurements, r²SCAN's electronic permittivity was typically 5% off (HSE06's 2%), at worst 31% high or 66% low, and the top frequency 3%. Across 120 crystals, r²SCAN's static permittivity was typically 4% off below 20, and 21% above. Our DFT code gives the electrons' response and force constants. A repeat uses VASP. Our own scripts take slopes where runs give only forces or Berry phases, impose symmetry and sum rules, find the modes, and apply Gonze and Lee's formulas."}, "notes": ["Our DFT code calculated the response to a field and the vibrations at Γ by perturbation theory in RPBE, for the relaxed crystal, in its magnetic order."], "caution": "Some of these results are doubtful; see the notes after them.", "values": {"electronic_permittivity": 1.93, "static_permittivity": null, "refractive_index": 1.388, "birefringence": 0.008, "lowest_optical_vibration_at_Γ_in_cm⁻¹": 23, "highest_vibration_at_Γ_without_the_longitudinal_shift_in_cm⁻¹": 418, "highest_vibration_at_Γ_with_the_longitudinal_shift_in_cm⁻¹": 418}, "structure": {"cell": {"a": 6.612, "b": 6.83, "c": 11.544, "beta": 124.38}, "sites": [["K", "2a", 0, 0, 0], ["K", "4e", 0.2288, 0.0456, 0.7422], ["Gd", "2d", 0.5, 0, 0.5], ["F", "4e", 0.1727, 0.1755, 0.4523], ["F", "4e", 0.2577, 0.7308, 0.4251], ["F", "4e", 0.394, 0.0643, 0.2799]], "relaxed_in": "RPBE", "starting_structure": "a calculated one from the Materials Project"}, "notes_on_the_results": {"notes": ["Electronic permittivity ε∞, with the ions held: 1.92 along b, and from 1.92 to 1.94 in the plane of a and c, with a mean of 1.93. Well below the gap and above the vibrations, the mean gives a refractive index of 1.388, and the birefringence is 0.008.", "Born charges in e, as means over directions: K1 +1.20, K2 +1.16, Gd +3.36, F1 −1.15 (principal values −1.71, −0.88 and −0.84), F2 −1.15 (principal values −1.73, −0.87 and −0.83), F3 −1.14 (principal values −1.68, −0.93 and −0.81).", "The static permittivity is too unsure to count as a result. A polar vibration, at 23 cm⁻¹, is too near zero to tell whether the crystal would distort, since for such a vibration a real frequency under 25 cm⁻¹ can't be told from an imaginary one. As calculated, the static permittivity would be 9.30 along b, and from 8.78 to 37.0 in the plane of a and c, with a mean of 18.4. The polar vibrations' mean frequency, weighted by what each adds and taken over inverse squares, is only roughly 29 cm⁻¹.", "Optical vibrations at Γ, without the longitudinal shift, run from 23 to 418 cm⁻¹, and number 57. The lowest one's kinetic energy is 52% F, 25% Gd and 23% K, and the highest one's 100% F. With the field that a long polar wave brings, the polar vibrations reach 391 cm⁻¹ at most, so the highest frequency is still the 418 of one that isn't polar."], "on_the_method": {"caveats": ["The static permittivity is too unsure to count as a result. A polar vibration, at 23 cm⁻¹, is too near zero to tell whether the crystal would distort, since for such a vibration a real frequency under 25 cm⁻¹ can't be told from an imaginary one."]}}, "run_times": {"this_calculation": ["Our DFT code, RPBE DFPT Γ-point phonons, permittivity and Born charges with their ground state (20 atoms, 24 k-points, spin-polarised): 8.6 min on 16 vCPUs (AMD EPYC)."]}}